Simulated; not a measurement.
{"formula": "C5H3Br2N", "space_group": "Pnma", "property": "spin–orbit splittings at the band edges", "method": {"name": "r²SCAN with spin–orbit coupling", "program": "dft", "known_error": "In our tests on 11 semiconductors with no atom heavier than tellurium, r²SCAN's split-off energies were typically 5% under the measured ones (in Carrier and Wei, arXiv:cond-mat/0403409), while its gaps are usually too narrow, and its spin splittings have had only one test against measurement (Sakano et al., arXiv:1205.3005)."}, "notes": ["The bands, and so the gap, were made self-consistent with spin–orbit coupling, with no atom moved.", "The crystal has an inversion, which with time reversal keeps every level twofold, so no band's spins are split.", "Coordinates of k are in the reciprocal axes of the conventional cell.", "The remaining notes are on the crystal's structure and ground state.", "In a crystal of molecules, the gap in r²SCAN+rVV10 was typically 35 to 45% narrower than by G₀W₀ in our tests."], "structure": {"cell": {"a": 6.053, "b": 6.413, "c": 15.757}, "sites": [["C", "4c", 0.0617, 0.25, 0.0064], ["C", "4c", 0.1726, 0.25, 0.9293], ["C", "4c", 0.1861, 0.25, 0.0803], ["C", "4c", 0.4016, 0.25, 0.9272], ["C", "4c", 0.414, 0.25, 0.0713], ["H", "4c", 0.1073, 0.25, 0.1419], ["H", "4c", 0.3823, 0.25, 0.4914], ["H", "4c", 0.493, 0.25, 0.868], ["N", "4c", 0.0202, 0.25, 0.5013], ["Br", "4c", 0.0089, 0.25, 0.8269], ["Br", "4c", 0.0936, 0.25, 0.3286]], "relaxed_in": "r²SCAN+rVV10", "starting_structure": "a measured one from the Crystallography Open Database"}, "values": {"r²SCAN_gap_without_the_coupling_eV": 3.7, "r²SCAN_gap_with_the_coupling_eV": 3.7, "valence_top_at": "near k = (0.17, 0, 0)", "conduction_bottom_at": "near k = (0, 0.46, 0)", "valence_spin_splitting_meV": 0, "valence_spin_splitting_coefficient_α_eV_Å": 0, "conduction_spin_splitting_meV": 0, "conduction_spin_splitting_coefficient_α_eV_Å": 0}, "ground_state": {"method": "r²SCAN+rVV10", "program": "dft", "energy_above_hull_meV_per_atom": 321, "magnetic_order": "none"}, "notes_on_the_results": {"notes": ["Without the coupling, neither edge is a threefold level that lies clear of the other bands, so no split-off energy is given."]}, "run_times": {"this_property": ["r²SCAN single point (44 atoms, 18 k-points): 36 s on 4 vCPUs (Intel Xeon).", "r²SCAN single point (44 atoms, 60 k-points): 24 s on 16 vCPUs (Intel Xeon).", "r²SCAN single point with band energies, 3 runs (44 atoms, 18 k-points): from 12 s (bands at 7 k-points) to 28 s (bands at 29 k-points) on 16 vCPUs (Intel Xeon), summing to 64 s.", "r²SCAN+SOC single point with band energies (44 atoms, 18 k-points, with a search for the band edges over many further k-points): 32 s on 16 vCPUs (AMD EPYC).", "Together these used 34 vCPU-minutes."]}}